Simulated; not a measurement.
{"formula": "AuSn4", "space_group": "Ccce", "property": "relaxed structure and ground state", "method": {"name": "vdW-DF3-opt2", "program": "VASP 6.6.1", "in_general": "The crystal is relaxed with density functional theory in VASP, a plane-wave PAW code, using vdW-DF3-opt2, a nonlocal van der Waals functional, with spin. DFT starts from a learned potential's guess (PET-MAD or PET-OMat) where that lies near the starting structure, and from the starting structure too where the guess goes far. A few collinear magnetic orders are tried wherever a moment survives, and the relaxation keeps the starting symmetry unless such an order lowers it. All this is at 0 K, for perfectly ordered crystals, without zero-point energy, spin–orbit coupling or a Hubbard U. VASP gives the energies, forces and stresses, and our own optimiser moves the atoms and the cell, with the stress corrected for the finite cutoff."}, "structure": {"origin_choice": 2, "cell": {"a": 6.606, "b": 11.833, "c": 6.581}, "sites": [["Au", "4a", 0, 0.25, 0.25], ["Sn", "16i", 0.1628, 0.1197, 0.5836]], "relaxed_in": "vdW-DF3-opt2", "starting_structure": "a calculated one from the Materials Project", "before_relaxation": {"space_group": "Ccce", "origin_choice": 2, "cell": {"a": 6.494, "b": 11.966, "c": 6.567}, "sites": [["Au", "4a", 0, 0.25, 0.25], ["Sn", "16i", 0.1645, 0.119, 0.5827]]}}, "values": {"volume_Å3_per_atom": 25.72, "density_g_per_cm3": 8.67, "formation_energy_eV_per_atom": -0.09, "band_gap_eV": 0.0, "magnetic_order": "none"}, "measured": ["Measured at an unlisted temperature, in space group Aea2: a = 6.512 Å, b = 6.516 Å and c = 11.707 Å (Journal of the Less Common Metals, 1984; COD 1510307). The relaxed volume is 3.6% larger. The relaxed crystal is more symmetric than the measured one: its cell's shape differs by strains of up to 0.2%, and its atoms are displaced by up to 0.09 Å."], "notes_on_the_results": {"notes": ["Relaxed AuSn₄: space group Ccce, 10 atoms in the primitive cell, 25.72 Å³ per atom, 8.67 g/cm³", "Neighbours: Au has 8 Sn (4 at 2.89 and 4 at 2.92 Å) [square antiprism]. Sn has 2 Au at 2.89 and 2.92 Å and 7 Sn (2 at 3.06 to 3.07 and 5 at 3.47 to 3.49 Å).", "Formation energy: −0.090 eV per atom, from fcc Au (space group Fm-3m) and white Sn (space group I4_1/amd; vdW-DF3-opt2 puts this form 13 meV per atom lower than grey Sn).", "Magnetism: no moments survive from a start with parallel spins.", "Band gap (vdW-DF3-opt2): none, so it is a metal. The density of states at the Fermi level, averaged over about 0.1 eV, is 0.46 per eV per atom."]}, "run_times": {"this_calculation": ["The learned potential PET-MAD, first guess at the structure, which DFT may not use (10 atoms): 12 s on 4 vCPUs (AMD EPYC).", "VASP, vdW-DF3-opt2 single point, 2 runs (10 atoms): 81 s (3×3×3 k-mesh, spin-polarised, light settings) and 1.8 min (200 k-points) on 16 vCPUs (AMD EPYC).", "The learned potential PET-OMat, finite-difference Hessian to precondition DFT's relaxation, 2 runs (10 atoms): 13 s each on 4 vCPUs (AMD EPYC).", "VASP, vdW-DF3-opt2 relaxation, 2 runs (10 atoms): 7.3 min (96 k-points, 5 steps) and 10 min (200 k-points, 4 steps) on 16 vCPUs.", "VASP, vdW-DF3-opt2 single point with band energies (10 atoms, 180 k-points, bands at 100 k-points): 6.2 min on 16 vCPUs (AMD EPYC).", "Together these used 7.3 vCPU-hours."]}}